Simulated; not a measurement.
{"formula": "TiTa2Nb2B6", "space_group": "Cmmm", "property": "Bader charges", "method": {"name": "r²SCAN, with Bader's analysis of the density", "program": "our DFT code", "known_error": "In our tests on over 100 crystals, our DFT code's and VASP's mean charges of an element differed by 0.01 e in the median, and by about 0.3 e at most, in perchlorates, where our DFT code's match a calculation with all the electrons."}, "notes": ["Sites are numbered by element in the order of the structure's list, and are given only where an element's atoms differ by 0.05 e or more.", "A Bader charge is not an oxidation state: in a salt it's usually smaller, and in an alloy it also counts how the atoms share the space.", "Our own script averages the atoms' charges, and gives any maximum of the density on a bond between two like atoms of a non-metal or metalloid to those atoms.", "Electrons between the atoms, as in an electride, count as an atom's unless the density has a maximum there.", "The values leave out spin–orbit coupling."], "values": {"mean_charges_e": {"Ti": 1.54, "Ta": 1.12, "Nb": 1.09, "B": -0.99}, "charges_of_unlike_sites_e": {"B1": -1.07, "B2": -1.09, "B3": -0.83}, "mean_basin_volumes_Å3": {"Ti": 8.5, "Ta": 13.2, "Nb": 12.7, "B": 9.4}}, "structure": {"cell": {"a": 3.125, "b": 22.668, "c": 3.284}, "sites": [["Ti", "2a", 0, 0, 0], ["Ta", "4i", 0, 0.3868, 0], ["Nb", "4j", 0, 0.1938, 0.5], ["B", "4i", 0, 0.2724, 0], ["B", "4j", 0, 0.0802, 0.5], ["B", "4j", 0, 0.4616, 0.5]], "relaxed_in": "r²SCAN", "starting_structure": "a calculated one from the Open Quantum Materials Database"}, "ground_state": {"method": "r²SCAN", "program": "our DFT code", "energy_above_hull_meV_per_atom": 13, "magnetic_order": "none"}, "run_times": {"this_property": ["Our DFT code, r²SCAN single point with Bader charges (11 atoms, 960 k-points): 15 s on 16 vCPUs (AMD EPYC)."]}}